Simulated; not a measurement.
{"formula": "Tl9CeTe6", "space_group": "I4/m", "property": "lattice thermal conductivity", "of": {"temperature_K": 600}, "method": {"name": "the phonons' Boltzmann equation by relaxation times, with three-phonon and isotope scattering but none by spins, and wave-like tunnelling between branches, on forces from r²SCAN+rVV10", "program": "The DFT code and phono3py 4.13, with our own scripts for the force constants", "known_error": "In our tests near 300 K, some in PBEsol, crystals that were too anharmonic for this method or had imaginary modes came out at 0.3 to 4 times the measured value."}, "notes": ["The crystal is taken as perfectly ordered, and any mixing of its elements on one kind of site, as in a solid solution, would usually lower the conductivity, and greatly if their masses differ widely.", "The forces are those of the ferromagnetic state that was calculated, at 0 K. Heat that the spins carry is left out, and so is their scattering of phonons. That scattering would lower the lattice's part, above all where the spins are disordered. In our test at 300 K, MnF₂, MnO and MnTe, and NiO and Fe₂O₃ with a U, came out at 0.7 to 1.4 times their measured conductivities, but Cr₂O₃ at 3.4 times.", "An element's sites are numbered in the order in which the structure lists them.", "Wavevectors q are in the reciprocal axes of the conventional cell.", "The vibrations are calculated without spin–orbit coupling, which can shift them with such heavy atoms.", "The remaining notes are on the crystal's structure and ground state.", "r²SCAN leaves the 4f electron of trivalent Ce at the Fermi level, which can make an insulator a metal. A partly filled 4f shell has several states in r²SCAN, and a calculation can end in one that is up to 0.1 eV per atom above the lowest.", "Beside the open 4f shell of trivalent Ce, Eu or Yb, the gap in r²SCAN+rVV10 usually opens at the 4f levels, and was 4 to 8 times too narrow in our tests on five oxides.", "With spin–orbit coupling a gap in r²SCAN+rVV10 is usually too narrow, so it needn't be nearer the real one than the gap without.", "r²SCAN+rVV10 can choose the wrong magnetic order, or give one to a crystal that really has none."], "caution": "Some of these results are doubtful; see the notes after them.", "values": {"conductivity_W_per_m_K": null}, "structure": {"cell": {"a": 8.924, "c": 13.222}, "sites": [["Tl", "2a", 0, 0, 0], ["Tl", "16i", 0.1367, 0.3428, 0.16], ["Ce", "2b", 0, 0, 0.5], ["Te", "4e", 0, 0, 0.2596], ["Te", "8h", 0.1711, 0.6531, 0]], "relaxed_in": "r²SCAN+rVV10", "starting_structure": "a calculated one from the Materials Project"}, "ground_state": {"method": "r²SCAN+rVV10", "program": "dft", "energy_above_hull_meV_per_atom": 0, "magnetic_order": "ferromagnetic", "kind_of_order_is_decided_in_this_method": false}, "notes_on_the_results": {"notes": ["The conductivity isn't settled, since the fitted force constants give imaginary phonons, among them one of 7i cm⁻¹ at the zone-boundary point q = (0, 0, 1) (in the Brillouin zone of I4/m), with 83% of its kinetic energy on Tl (64% on Tl2 and 19% on Tl1) and 11% on Te (11% on Te1), which may be the fit's error or a real instability.", "With the imaginary modes simply left out, phono3py gives 0.22 W/(m K) at 600 K, as a mean over directions. That is by relaxation times and tunnelling, and without four-phonon scattering. It may be far off, and counts as no value. In our test in DFT, five real crystals with modes of up to 110i cm⁻¹ came out at 0.3 to 1.9 times their measured conductivities.", "Its stability wasn't tested further by a spectrum from frozen waves.", "The remaining notes are on the crystal's structure and ground state.", "The magnetic order is undecided, since the lowest states are too close to rank with confidence. The spins lie 8.9 Å or more apart and hardly couple, so they would be paramagnetic at all but the lowest temperatures."]}, "run_times": {"this_property": ["Drawing of randomly displaced supercells: 2 s on 4 vCPUs (AMD EPYC).", "r²SCAN+rVV10 single point, 90 runs (spin-polarised): from 42 s (48 atoms, 4 k-points) to 4.9 min (80 atoms, 12 k-points) on 16 vCPUs (AMD EPYC), summing to 4.1 h.", "PBEsol+U single point, 4 runs (16 atoms, 16 k-points, spin-polarised): from 46 s (light settings) to 3.8 min on 4 vCPUs (AMD EPYC), summing to 9.7 min.", "PBEsol+U single point (16 atoms, 128 k-points, spin-polarised): 36 s on 16 vCPUs (AMD EPYC).", "PBEsol+U search for the lowest filling of the orbitals, 2 runs (16 atoms, 2×2×2 k-mesh, spin-polarised, light settings): 31 s to 9.5 min each on 4 vCPUs (AMD EPYC).", "PBEsol+U relaxation, 2 runs (16 atoms, spin-polarised): 1.8 min (4×4×4 k-mesh, 7 steps) and 2.6 min (75 k-points, 2 steps) on 16 vCPUs (AMD EPYC).", "PBEsol+U relaxation, with its SCF unconverged (16 atoms, 75 k-points, spin-polarised): 81 s on 16 vCPUs (AMD EPYC).", "PBEsol+U single point with band energies, 3 runs (16 atoms, 75 k-points, spin-polarised): from 29 s (bands at 13 k-points) to 3.4 min (bands at 42 k-points) on 16 vCPUs (AMD EPYC), summing to 4.5 min.", "PBEsol+U single point with band energies (16 atoms, 75 k-points, bands at 5 k-points, spin-polarised): 75 s on 4 vCPUs (AMD EPYC).", "PBEsol+U DFPT permittivity and Born charges with their ground state, 2 runs (16 atoms, spin-polarised): 9.9 min (75 k-points, 144-point k-mesh for the field's response in a reduced basis) and 1.7 h (300 k-points) on 32 vCPUs.", "PBEsol+U DFPT permittivity and Born charges with their ground state, with its SCF unconverged (16 atoms, 300 k-points, spin-polarised): 8.2 min on 32 vCPUs (Intel Xeon).", "phono3py, harmonic phonons, after a fit of force constants to given forces (16 atoms, 490 q-points): 91 s on 16 vCPUs (AMD EPYC).", "phono3py, phonon Boltzmann transport by relaxation times with three-phonon scattering, after a fit of force constants to given forces (16 atoms, 490 q-points): 4.1 min on 16 vCPUs (AMD EPYC).", "Together these used 135 vCPU-hours."]}}